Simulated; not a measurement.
{"formula": "Na3CeY3Se8", "space_group": "R-3m", "property": "electric field gradients and quadrupole couplings", "method": {"name": "r²SCAN+rVV10", "program": "dft", "known_error": "In our tests on 74 crystals, 83 quadrupole couplings of various elements lay typically 10% from the measured ones, and within 25% four times in five, though small ones can be far off."}, "notes": ["The gradients are for atoms at rest. Vzz is the tensor's principal value of largest size. A coupling is the size of eQVzz/h, for the isotope's tabulated quadrupole moment Q (Stone, IAEA, INDC(NDS)-0833, 2021). A site's number counts its element's sites in the structure's order.", "Spin–orbit coupling is left out, which can move the gradients at and beside Ce. In our tests it moved some heavy elements' by next to nothing, and Bi's in Bi₂Se₃ by over half.", "The remaining notes are on the crystal's structure and ground state.", "r²SCAN leaves the 4f electron of trivalent Ce at the Fermi level, which can make an insulator a metal. A partly filled 4f shell has several states in r²SCAN, and a calculation can end in one that is up to 0.1 eV per atom above the lowest.", "The gap in r²SCAN+rVV10 is typically 20 to 30% too narrow, by our tests."], "caution": "The crystal's structure or ground state is in some doubt; see the notes after the results.", "structure": {"cell": {"a": 8.256, "c": 20.515}, "sites": [["Na", "9d", 0.5, 0, 0.5], ["Ce", "3a", 0, 0, 0], ["Y", "9e", 0.5, 0, 0], ["Se", "6c", 0, 0, 0.2554], ["Se", "18h", 0.1666, 0.8334, 0.0769]], "relaxed_in": "r²SCAN+rVV10", "starting_structure": "a calculated one from the Alexandria database"}, "values": {"sites": {"Na": {"Vzz_1e21_V_per_m2": -0.082, "asymmetry": 0.25, "Vzz_axis": "at 36° to its shortest bond (to Se)", "isotope": "23Na", "quadrupole_coupling_size_MHz": 0.207, "highest_NQR_line_MHz": 0.105}, "Ce": {"Vzz_1e21_V_per_m2": 5.15, "asymmetry": 0.0}, "Y": {"Vzz_1e21_V_per_m2": 1.09, "asymmetry": 0.57}, "Se1": {"Vzz_1e21_V_per_m2": -0.135, "asymmetry": 0.0}, "Se2": {"Vzz_1e21_V_per_m2": -1.24, "asymmetry": 0.04}}}, "ground_state": {"method": "r²SCAN+rVV10", "program": "dft", "energy_above_hull_meV_per_atom": 43, "magnetic_order": "none"}, "notes_on_the_results": {"notes": ["The remaining notes are on the crystal's structure and ground state.", "Its Ce comes out tetravalent, with no moment, which is doubtful in a compound without N, O, F or Cl: in our tests Ce was trivalent in all 30 such compounds that had a gap and a measured structure, though most of their formulas ask for that. So the real crystal, if it exists, may have moments on Ce, and then a narrower gap or none, whatever the method's usual error."]}, "run_times": {"this_property": ["r²SCAN+rVV10 single point with electric field gradients (15 atoms, 98 k-points): 49 s on 4 vCPUs (Intel Xeon)."]}}